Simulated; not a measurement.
{"formula": "Ca2RuGa6", "space_group": "P-3m1", "property": "orbital make-up of the electronic states", "method": {"name": "r²SCAN, with Löwdin's projections of the states", "program": "our DFT code", "known_error": "In our tests on 61 crystals, our DFT code and VASP agreed within 0.05 eV on a centre and 1 point on a share nine times in ten, but another choice of orbitals often changes a share by 10 to 60% of itself, and typically moves a centre by 0.1 eV, or by 0.3 for an early metal's d and 0.7 for a metal's p."}, "notes": ["Our DFT code projects the states on free atoms' orbitals, made orthogonal by Löwdin's method, and our own script averages over energy, so counts and shares are approximate.", "A shell's centre is the mean energy of the middle 80% of its filled states, over all its element's atoms, and its marks are the means around their 10% and 90% points. Its count includes its share of the bonds, so a formally empty shell has one too.", "Energies are from the Fermi level, and states are counted down to −12 eV, or −17 for Ga 4s and Ga 4p. A shell may have gaps between its marks, so its centre is a mean and needn't be a level. Weight in a distant band can pull a mark far out, and the centre too.", "Densities of states are of both spins, and are converged to about 5%, except beside narrow peaks and in dips. Those at the Fermi level are averaged over about 0.1 eV, so beside a steep edge they take in its tail.", "The rest of the states lies in shells that aren't named, such as most elements' outer s, or in no orbital, as between the atoms. Most metals' empty p shells aren't projected on, so their neighbours' counts and shares take in part of that weight.", "The empty d shell of Ca is projected on for the shares, and not for the counts.", "The d shell of Ca is wide enough to take in part of the neighbours' states, so its weight at the Fermi level can be too high."], "structure": {"cell": {"a": 5.762, "c": 5.834}, "sites": [["Ca", "2d", "1/3", "2/3", 0.1445], ["Ru", "1a", 0, 0, 0], ["Ga", "6i", 0.1711, 0.8289, 0.6753]], "relaxed_in": "r²SCAN", "starting_structure": "a calculated one from the Alexandria database"}, "values": {"filled_shells": {"Ru 4d": {"electrons_per_atom": 7.6, "centre_eV": -2.02, "lower_mark_eV": -4.0, "upper_mark_eV": -0.6}, "Ga 4s": {"electrons_per_atom": 1.2, "centre_eV": -6.24, "lower_mark_eV": -9.8, "upper_mark_eV": -2.4}, "Ga 4p": {"electrons_per_atom": 2.2, "centre_eV": -3.24, "lower_mark_eV": -8.0, "upper_mark_eV": -0.6}}, "states_at_the_fermi_level_per_eV_per_atom": 0.3, "mean_states_per_eV_per_atom_in_ranges_from_the_fermi_level": {"−1.5 to 0 eV": 0.48, "−0.3 to 0 eV": 0.37, "0 to 0.3 eV": 0.29, "0 to 1.5 eV": 0.42}, "shares_at_the_fermi_level_percent": {"Ga 4p": 53, "Ru 4d": 26, "Ca 3d": 11, "Ga 4s": 6, "the rest": 4}, "states_at_the_fermi_level_per_eV_per_atom_of_its_element": {"Ca 3d": 0.15, "Ru 4d": 0.69, "Ga 4s": 0.029, "Ga 4p": 0.24}}, "ground_state": {"method": "r²SCAN", "program": "our DFT code", "energy_above_hull_meV_per_atom": 105, "magnetic_order": "none"}, "notes_on_the_results": {"notes": ["Within 1.5 eV of the Fermi level the density of states, per eV and atom and averaged over about 0.1 eV, is highest (0.59) at −0.70 eV. Within 1.5 eV of the Fermi level it is lowest (0.18) at the upper end of that range."]}, "run_times": {"this_property": ["Our DFT code, r²SCAN single point with density of states, 2 runs (9 atoms, 294 k-points, 1,859-point k-mesh for the density of states): 12 to 16 s each on 16 vCPUs (AMD EPYC).", "Of these, the runs added for the analysis of the shells (methods run: r²SCAN) used 3.2 vCPU-minutes.", "Of these, the runs added for the analysis of the Fermi level (methods run: r²SCAN) used 4.3 vCPU-minutes.", "A calculation may also rest on runs that weren't added for it."]}}